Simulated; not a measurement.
{"film": "amorphous In–Ga–Sn oxide (In:Ga:Sn = 1:1:1)", "defect": "one added H", "series": "Added H atoms in amorphous In–Ga–Sn oxide (In:Ga:Sn = 1:1:1), from site to site", "method": "Plane-wave PAW DFT in our DFT code, at the one k-point (¼, ¼, ¼) and at the film's own fixed lattice. r²SCAN found the structures, with the middle of a smooth cutoff at 330 eV in the searches and then at 540 eV. HSE06, DD-PBE0 and HISS are single points at those structures, at 510 eV. DD-PBE0 has 1/ε∞ = 0.269 of exact exchange, by the film's calculated ε∞, and HISS is a double range-separated hybrid. An even number of electrons was relaxed without spin, and then tested for a lower magnetic state in r²SCAN, but in the hybrids only at saddles with a narrow gap. \"HSE06, relaxed\" is no single point, but has each structure converged again in HSE06. At each charge DFT relaxed starting structures about the site, and for a full shell that stayed there a learned potential proposed more. The lowest form at the site was taken, which needn't be the lowest in the cell. Where hops were searched, it then settled, step by step, into any lower minimum that it reaches with its electrons kept, either over less than 0.2 eV or, if that minimum is no hop away, by a way no higher than its lowest hop. Values are for the settled form unless they say otherwise. H was searched throughout one sphere, of radius 3.5 Å about an O, so its forms lie at different places. At +1 it's a hydroxyl. At −1 it was searched as H⁻ on metal, and separately as a hydroxyl beside two electrons that metals trap within 4.2 Å of the H, and a level takes the lower of those in each method unless it says otherwise. That second search mostly began by drawing two metals together as the O between them made way, or by making room for a lone pair on any Sn, Sb or Ge. It had no learned potential, hops or settling, so how fast its form arises is unknown, and charge 0 wasn't started from it. A formation energy has the Fermi level at the conduction edge, counts O from ½O₂ and H from ½H₂ at rest, and has Kumagai and Oba's correction for a charge's images. A level (q/q′) is the Fermi level at which those charges tie. Levels are counted from the same method's conduction edge in the perfect cell, with its atoms at rest, so a negative one is in the gap and a positive one in the band. That edge is at Γ, from a 2×2×2 mesh. Electrons that spread over more than a quarter of the atoms are the band's, and give no value. Atoms' shares and charges, lengths and harmonic wavenumbers are r²SCAN's. A free energy adds the ideal gas and three modes for each atom that comes or goes, and no other change in the film's vibrations or edges. To see whether the glass itself had relaxed, each full shell's form was undone, with any missing O put back in the best of up to 25 holes. A form one hop away wasn't, and may include such a gain. It's the end of one of the lowest few hops, and others may end lower. A metal counts as bonded to O and to H within 2.65 and 2.45 Å for In, 2.35 and 2.2 Å for Ga and 2.6 and 2.35 Å for Sn. A bond to O is broken or made if it passes that by 0.15 Å on both sides. Coordinates are in Å from the O, the vacant site, the H or the middle of two H.", "film's_making": "The film is modelled by 6 cubic and periodic cells of 152 atoms, with no surface and no hydrogen of their own. They're fully oxidised (In at +3, Ga at +3, Sn at +4), so no cation dopes them, and they have no carriers. A learned potential cooled each from a melt, at 30 K/ps from 1,900 to 700 K, at no pressure. Its cations began mixed at random, and cells so small can't show whether they would separate. r²SCAN relaxed the cells to zero pressure, though a cube keeps a shear stress, mostly of 1 to 2 GPa, and aged them: it put a vacancy (neutral, and +2) or a proton at each O, or a hydride beside each metal atom, relaxed, undid that and relaxed again, and kept forms that were over 0.04 eV lower with no O–O or metal–metal bond. A wider search can still find lower ones. A sputtered or ALD film isn't made so, and its structure may differ.", "known_errors": "A random sample of defects was repeated, across some tens of amorphous oxides of In or Sn with various other cations. At the same structures, 34 r²SCAN levels differed in VASP by 0.03 eV, and 70 formation energies by 0.05 (root mean squares; 2 and 4% of the gap). From each method's conduction edge, 136 levels lay on average 0.53 eV higher in r²SCAN than in the RPA with G₀W₀'s edge, and 0.38 higher in HSE06 (20 and 14% of G₀W₀'s gap). DD-PBE0's and HISS's differed from the RPA's by 2 and 4% of it (root mean squares), though their gaps are 19 and 23% wider. None of those was a one-electron level, or that of a hydroxyl's own search. At 16 sites in ten oxides with other cations than In, Ga and Zn, about 50% more starts were added to r²SCAN's search for a hydroxyl at −1. Fourteen kept their energy within 0.05 eV. One came out 0.09 eV higher, and one 0.74 lower, which lowers its level by about a third of r²SCAN's gap. The following tests are of the same methods in amorphous In–Ga–Zn oxides. At 34 sites r²SCAN's search was repeated with twice the effort and another seed. Of their 60 forms, 49 kept their energy within 0.05 eV. Seven came out lower, by up to 0.4 eV (about 30% of r²SCAN's gap), and four higher, by up to 0.75. Forms in five compositions were relaxed again in cells eight times as large, in r²SCAN at the lower cutoff and with no new search. Some bare vacancies then gave their electrons to the band, and fell by 0.4 to 1.5 eV (30% of r²SCAN's gap or more), so the small cell can hold forms that a film wouldn't. They were all three neutral ones whose filled level lay within 0.3 eV of the conduction edge, three of 13 from there to 0.7, and seven of nine at +1 within 0.6, but none of 13 deeper forms. With electrons kept at the defect, 39 levels moved by 0.05 eV (root mean square; 4% of that gap), and 81 formation energies by 0.06, but 20 others, in which more than five atoms move over 0.5 Å, by 0.18 (15%). Those tests were made before the hydroxyl was searched at −1. With about twice the starts its energy stayed within 0.05 eV at 17 of 24 sites, fell at six, by up to 0.3 eV (about 25% of r²SCAN's gap), and rose at one, by 0.4. A site then also starts from the whole cell's other minima, which lowered about one in eight, by a median of 0.3 eV and up to 1.2. Others may be missed by as much. In cells eight times as large, 20 forms with two electrons trapped beside one H were relaxed again too. Five of the nine whose filled level lay over r²SCAN's conduction edge or within 0.3 eV of it gave them to the band, but none of 11 deeper ones. With their electrons kept, their levels moved by 0.05 eV (root mean square; 3% of r²SCAN's gap). With the hydroxyl, 13 r²SCAN levels differed in VASP by 0.02 eV (2% of the gap), and 11 lay on average 0.57 eV over the RPA's, HSE06's 0.36 over, DD-PBE0's 0.04 under and HISS's 0.06 over (19, 12, 1 and 2% of G₀W₀'s gap). The correction for images puts its whole charge at the H, which by a model of two point charges lowers its level by about 0.02 eV.", "lab_check": "Nothing that this method gives for defects in this film has been checked against measurements. Against six measured amorphous oxides with Sn or Mg, HSE06's gaps were on average 31% too narrow, and HISS's and DD-PBE0's 12 and 15% off (root mean squares). What follows is of the same method in oxides of In, Ga and Zn alone. We found no measured thermodynamic level or formation energy of this defect in an amorphous film, so those and their trends with composition are unchecked. r²SCAN and HSE06 make H a shallow donor in crystalline ZnO, In₂O₃ and β-Ga₂O₃, as H or muonium is observed to be, while DD-PBE0 and HISS put its (+1/−1) level 0.3 eV under β-Ga₂O₃'s conduction edge. In dense amorphous InGaZnO₄ each method makes the lowest H⁺ stabler than the lowest H⁻ up to the conduction edge, in all eight cells, and in HSE06 no neutral atom was stable at any of 58 sites, as measured carriers and muons imply. A hydroxyl beside two trapped electrons, which was searched after that check, is stabler than the cell's lowest H⁺ at the edge in one of them in DD-PBE0 and HISS, and in none in r²SCAN or HSE06. With no bar set, H⁻'s filled level there (at the 50 or so sites where it stood out from the valence band) was on average 27% shallower in HSE06 than a measured state that grows with H but may be OH's, and 3 to 6% deeper in HISS and DD-PBE0. Five of hydrogen's harmonic wavenumbers in crystalline ZnO and In₂O₃ were 5.3% from measured ones in r²SCAN (root mean square, with the stretches' anharmonicity taken out), which just misses our bar of 5%. HSE06's gap of amorphous InGaZnO₄ is 21% under measured ones, and DD-PBE0's and HISS's are 8 to 9% over.", "cell": {"atoms": "In19 Ga19 Sn19 O95", "side_Å": 12.55, "film's_density_g/cm³": 6.24}, "site": "cell 2, site 73, an O that was chosen at random, apart from its cell's others", "cell's_gap_eV": {"r²SCAN": 1.44, "HSE06": 2.44, "DD-PBE0": 3.32, "HISS": 3.37, "HSE06, relaxed": 2.49}, "calculated_static_permittivity_in_the_correction": 13.7, "charges": [{"charge": "+1", "starting_structures": "56, of which 14 went to another place or bonding", "hydrogen_is": "a hydroxyl", "hydrogen": [{"nearest_O_Å": 0.972, "next_O_Å": 2.47, "between_those_O_Å": 2.67, "nearest_O's_metals": "Ga at 2.12 Å (5 O), In at 2.28 Å (5 O), In at 2.28 Å (6 O)", "Bader_charge_e": 0.57}], "from_the_chosen_site_Å": 2.55, "film's_change": {"furthest_move": "In by 1.10 Å", "move_over_0.5_Å": "1 In, 3 O and 1 Sn", "bonds_broken": "2 In–O, 2 Ga–O and 1 Sn–O", "bonds_made": "2 In–O and 1 Sn–O"}, "atoms_within_3.5_Å_xyz": "H 0.00 0.00 0.00; O -0.72 0.41 0.50; O -1.18 -2.17 -0.05; In -0.83 -1.43 1.84; In -1.93 1.12 -1.29; Ga 0.13 1.57 2.05; O 2.26 -0.16 -1.25; O -0.56 0.15 -2.55; O 0.52 -0.08 2.81; Ga 1.18 0.73 -2.53; O 1.42 2.35 1.00; O 1.12 -2.32 1.66; O -1.08 2.86 -0.50; O 1.47 2.33 -1.72; In 2.98 1.66 -0.18", "H's_wavenumbers_cm⁻¹": [3658, 977, 731], "formation_energy_eV": {"r²SCAN": -1.26, "HSE06": -1.13, "DD-PBE0": -0.78, "HISS": -0.96, "HSE06, relaxed": -1.1}, "of_which_the_images'_correction_in_r²SCAN_eV": 0.1, "to_add_for_a_free_energy_eV": {"for its H, against 0.05 bar of H₂": {"100 °C": 0.45}}}, {"charge": "0", "searched_without": "any start from the hydroxyl beside trapped electrons, which with one electron may be a form too, and the lowest", "starting_structures": "2, of which 1 trapped their charge elsewhere in the film and 1 gave electrons to the conduction band", "no_form": "r²SCAN found none here, and the hybrids weren't tried."}, {"charge": "−1", "searched_as": "H⁻ on metal", "starting_structures": "45, of which 5 went to another place or bonding and 14 gave electrons to the conduction band", "hydrogen_is": "H on metal", "hydrogen": [{"nearest_O_Å": 2.468, "its_metals": "Sn at 1.71 Å (4 O), Sn at 2.07 Å (5 O)", "Bader_charge_e": -0.37}], "from_the_chosen_site_Å": 2.87, "film's_change": {"furthest_move": "O by 2.01 Å", "move_over_0.5_Å": "3 O, 3 In and 2 Sn", "bonds_broken": "2 In–O and 4 Sn–O", "bonds_made": "5 In–O, 1 Ga–O and 2 Sn–O"}, "atoms_within_3.5_Å_xyz": "H 0.00 0.00 0.00; Sn 0.93 1.12 -0.90; Sn -0.71 -1.40 1.35; O -1.69 0.35 1.76; O 0.70 -0.46 2.53; O 2.47 -0.98 0.25; O -0.46 2.48 -1.34; O 0.99 0.25 -2.69; O -1.94 -2.15 -0.17; O 0.60 -2.90 1.03; O 1.55 2.78 0.37; O 2.96 1.22 -1.23; O -2.05 -0.11 -2.75; O 0.07 -2.36 -2.50", "H's_wavenumbers_cm⁻¹": [1915, 599, 518], "formation_energy_eV": {"r²SCAN": 1.09, "HSE06": 0.95, "DD-PBE0": 0.53, "HISS": 0.4, "HSE06, relaxed": 0.87}, "of_which_the_images'_correction_in_r²SCAN_eV": 0.11, "a_lower_form_one_hop_away": {"hop": "from H on metal to a hydroxyl", "barrier_in_r²SCAN_eV": 0.4, "formation_energy_eV": {"r²SCAN": -0.14, "HSE06": -0.37, "DD-PBE0": -0.78, "HISS": -0.92, "HSE06, relaxed": -0.41}}}, {"charge": "−1", "searched_as": "a hydroxyl beside two trapped electrons", "starting_structures": "120, of which 17 went to another place or bonding, 59 gave electrons to the conduction band and 5 trapped their charge elsewhere in the film, but the structure given came from the searches for H⁻ and its hops", "hydrogen_is": "a hydroxyl", "hydrogen": [{"nearest_O_Å": 0.969, "next_O_Å": 2.67, "between_those_O_Å": 2.7, "nearest_O's_metals": "Sn at 2.13 Å (5 O), In at 2.27 Å (6 O)", "Bader_charge_e": 0.56}], "trapped_electrons": {"of_the_highest_filled_level": "Sn with 3 O has 23% (and gains 0.99 e), Sn with 5 O has 5% (and gains 0.19 e)", "closest_of_those_metals": "Sn–Sn at 3.14 Å, against 4.01 in the perfect film"}, "from_the_chosen_site_Å": 2.69, "film's_change": {"furthest_move": "O by 2.05 Å", "move_over_0.5_Å": "6 O, 3 In, 2 Ga and 2 Sn", "bonds_broken": "2 In–O, 2 Ga–O and 4 Sn–O", "bonds_made": "6 In–O, 2 Ga–O and 2 Sn–O"}, "atoms_within_3.5_Å_xyz": "H 0.00 0.00 0.00; O -0.24 -0.61 0.71; In -2.28 0.34 1.05; Sn 0.95 -2.35 0.42; O -2.49 -0.58 -0.80; O 1.23 1.41 -1.94; Sn 2.35 -0.31 -1.51; O -0.99 1.71 2.16; O -2.12 2.04 -0.16; O 2.20 -1.48 1.77; Ga 0.50 1.21 3.03; O -0.34 -3.18 -1.05; In -1.77 -2.07 -2.08", "H's_wavenumbers_cm⁻¹": [3686, 1035, 455], "trapped_electrons'_Kohn–Sham_level_eV": {"r²SCAN": -0.91, "HSE06": -1.6, "DD-PBE0": -2.42, "HISS": -2.25, "HSE06, relaxed": -1.64}, "formation_energy_eV": {"r²SCAN": -0.14, "HSE06": -0.37, "DD-PBE0": -0.78, "HISS": -0.92, "HSE06, relaxed": -0.41}, "of_which_the_images'_correction_in_r²SCAN_eV": 0.04, "relaxed_at_+1,_in_r²SCAN_at_the_lower_cutoff": {"over_the_form_given_at_+1_eV": 0.59, "film's_furthest_atom_from_its_first_place_Å": 1.64}}], "level_(+1/−1)_from_the_conduction_edge_eV": {"r²SCAN": 0.56, "HSE06": 0.38, "DD-PBE0": 0.0, "HISS": 0.02, "HSE06, relaxed": 0.34}, "that_level_with_each_form_at_−1_eV": {"searched as H⁻ on metal": {"r²SCAN": 1.17, "HSE06": 1.04, "DD-PBE0": 0.66, "HISS": 0.68, "HSE06, relaxed": 0.98}, "searched as a hydroxyl beside two trapped electrons": {"r²SCAN": 0.56, "HSE06": 0.38, "DD-PBE0": 0.0, "HISS": 0.02, "HSE06, relaxed": 0.34}}, "that_level_with_the_lower_forms_one_hop_away_eV": {"r²SCAN": 0.56, "HSE06": 0.38, "DD-PBE0": 0.0, "HISS": 0.02, "HSE06, relaxed": 0.34}, "stable_charge_at_the_conduction_edge,_before_any_hop": {"r²SCAN": "+1", "HSE06": "+1", "DD-PBE0": "−1", "HISS": "+1", "HSE06, relaxed": "+1"}, "those_methods_agree_on_it": false, "repeats": [{"method": "Exact exchange with RPA correlation in our DFT code, on r²SCAN's orbitals, with a screening cutoff of 200 eV and at the same k-point and structures. The program warns of so coarse a mesh, but in one InGaZnO₄ cell a 2×2×2 one moved a level and two barriers by under 0.01 eV (about 1% of a barrier). The gap and the edge are G₀W₀'s, on r²SCAN, with a 2×2×2 mesh and a screening cutoff of 100 eV, and the images' correction is r²SCAN's.", "cell's_gap_eV": 2.77, "level_(+1/−1)_with_the_first_form_at_−1,_from_the_conduction_edge_eV": 0.53}], "notes": ["In the first form at −1, the film doesn't go back once the defect is undone, but in r²SCAN stays 0.60 eV over where it began.", "In the second form at −1, the film doesn't go back once the defect is undone, but in r²SCAN stays 0.10 eV over where it began."], "note_on_the_runs": "A run of rough relaxations has up to four, with the time of all and the steps of the longest.", "run_times": ["rough r²SCAN relaxations of a search, in our DFT code, 67 runs (152 to 153 atoms): 53 to 2,726 s each on 4 vCPUs (AMD EPYC, AMD EPYC 9755, Intel Xeon).", "relaxations with a learned potential, and not DFT, 2 runs (153 atoms): 5 to 6 s each on one shared H100.", "r²SCAN relaxation and single point, in our DFT code, 7 runs (152 to 153 atoms): 152 to 440 s each on 8 vCPUs (AMD EPYC, Intel Xeon).", "single points in HSE06, DD-PBE0, HISS, with the search for lower states, in our DFT code, 4 runs (152 to 153 atoms): 40 to 52 s each on one H100.", "HSE06 relaxation and single point, in our DFT code, 4 runs (152 to 153 atoms): 23 to 32 s each on one H100.", "r²SCAN force constants by finite differences, in our DFT code, 3 runs (153 atoms): 246 to 566 s each on 8 vCPUs (AMD EPYC, AMD EPYC 9755).", "the molecule H₂ in each method, in our DFT code (2 atoms): 237 s on 8 vCPUs (Intel Xeon).", "single point with r²SCAN, then GW, in our DFT code (152 atoms): 34 s on one H100.", "single point with r²SCAN, then the RPA, in our DFT code, 2 runs (153 atoms): 80 to 85 s each on one H100.", "single points in r²SCAN, HSE06, DD-PBE0, HISS, with the search for lower states, in our DFT code (152 atoms): 104 s on one H100.", "single points in HSE06, with the search for lower states, in our DFT code (152 atoms): 43 s on one H100."]}